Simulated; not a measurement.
{"formula": "Ba3V4O13", "space_group": "C2/c", "property": "core-level shift in X-ray photoemission", "of": {"line": "V 2p", "reference": "vanadium, in space group 229"}, "method": {"name": "r²SCAN without spin–orbit coupling, with a core electron taken out of one atom in a supercell of 40 atoms, and the valence electrons relaxed (ΔSCF). Our own script subtracts the reference crystal's result", "program": "VASP 6.6.1, with our DFT code and pydefect 0.10.1 for a charged supercell's images", "known_error": "In our tests on 16 lines of oxides with a gap, 11 shifts were 0.4 to 1.5 eV above the measured ones, by 1.1 on average, and the others, which were Ti's and those of the narrow-gap Bi₂O₂Se, were up to 0.8 below them."}, "notes": ["The hole leaves the supercell charged. The screening part includes a correction of +0.70 eV for its periodic images, with the electrons' permittivity of 3.2 to 3.4 that our DFT code gives in r²SCAN.", "Counted from the valence band's top, as the known error's measurements of such crystals are too, a shift tells as much of that top as of the atom's charge. Counted from the Fermi level, as most spectra are, the line would lie higher by up to that top's real distance from the conduction band. The top is r²SCAN's, whose error differs between kinds of state, so a small shift between two crystals with unlike tops may be the functional's.", "The sites of V are numbered as the structure lists them, and a value without a site is the mean over its atoms.", "A positive shift is a higher binding energy than the reference's. The initial-state part is from the level's depth in the ground state, and the screening part is positive where the hole is screened less well than in the reference. Satellites, vibrations and surfaces are left out.", "The level's depth is from the crystal's own cell, and the screening part from two runs of the supercell with the same settings, with the hole and without. There the hole's atom is a species of its own, and the others may have softer PAW files.", "The reference was calculated at its measured structure.", "The remaining notes are on the crystal's structure and ground state.", "In our tests on thirteen oxides of pentavalent V, the gap in r²SCAN was from 13% narrower than the measured one to 30% wider, and more often wider."], "structure": {"cell": {"a": 15.964, "b": 8.874, "c": 10.247, "beta": 111.58}, "sites": [["Ba", "4e", 0, 0.0998, 0.25], ["Ba", "8f", 0.2029, 0.1713, 0.6899], ["V", "8f", 0.0904, 0.1931, -0.0018], ["V", "8f", 0.1108, 0.4767, 0.3647], ["O", "4e", 0, 0.4227, 0.25], ["O", "8f", 0.0198, 0.1584, 0.5459], ["O", "8f", 0.1105, 0.3937, -0.0062], ["O", "8f", 0.1298, 0.0963, 0.8914], ["O", "8f", 0.1438, 0.138, 0.1659], ["O", "8f", 0.1619, 0.3184, 0.4356], ["O", "8f", 0.1669, 0.4516, 0.7729]], "relaxed_in": "r²SCAN", "starting_structure": "a measured one from the Crystallography Open Database"}, "values": {"binding_energy_from_the_valence_band_top_eV": 514.35, "binding_energy_shift_eV": 2.25, "initial_state_part_eV": -0.07, "screening_part_eV": 2.33, "binding_energy_from_the_valence_band_top_by_site_eV": {"V1": 514.14, "V2": 514.57}, "binding_energy_shift_by_site_eV": {"V1": 2.04, "V2": 2.47}, "initial_state_part_by_site_eV": {"V1": -0.32, "V2": 0.18}, "screening_part_by_site_eV": {"V1": 2.36, "V2": 2.29}, "counted_from": "the valence band's top", "reference_counted_from": "the Fermi level"}, "ground_state": {"method": "r²SCAN", "program": "our DFT code", "energy_above_hull_meV_per_atom": 2, "magnetic_order": "none"}, "run_times": {"this_property": ["Our DFT code, r²SCAN DFPT permittivity and Born charges with their ground state (40 atoms, 18 k-points): 6.0 min on 16 vCPUs (AMD EPYC).", "pydefect, image-charge correction: 3 s on 4 vCPUs (AMD EPYC).", "Its runs, timed or not, include those on its reference."]}}